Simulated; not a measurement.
{"property": "adsorption energy", "adsorbate": "RuO4", "adsorbate_name": "ruthenium tetroxide", "adsorbate_formula": "O4Ru", "surface": "amorphous SiO₂ with 4.1 OH per nm²", "series": ["Adsorption of compounds of Ru on amorphous SiO₂ with 4.1 OH per nm², changing the ligands", "Adsorption of RuO4 on hydroxylated amorphous oxides, changing the oxide", "Adsorption of RuO4 on hydroxylated SiO₂, changing its form and face", "Adsorption of RuO4 on the metals, nitrides and oxides that meet in selective deposition, changing the surface", "Adsorption of RuO4 on amorphous SiO₂, changing how the surface is ended"], "definition": "The energy of the slab with one adsorbate, less those of the relaxed clean slab and the free adsorbate, so that a negative one means binding. It has no zero-point, thermal or spin–orbit term.", "method": "Plane-wave PAW DFT, with a dipole correction and Gaussian smearing of 0.01 eV, extrapolated to none. r²SCAN+rVV10 relaxed the slabs at a cutoff of 570 eV with the Γ point. rev-vdW-DF2, RPBE-D3, HSE06-D3 and ωB97M-V are self-consistent single points on those structures, at 510 eV (570 for ωB97M-V). D3 is the dftd3 library's, with zero damping for RPBE and Becke–Johnson damping for HSE06. The free adsorbate is in a box, at Γ. The DFT code's cutoffs are the middle of a smooth edge, and its single points have its search for lower electronic states. The slab's runs have no spin, and that with the adsorbate was tested for a magnetic state.", "slab": "The slab was cut from a glass that the learned potential PET-MAD-S 1.6 quenched from the melt, and that r²SCAN+rVV10 relaxed to zero stress. Its lower part is held, and the cut bonds there are capped with H or OH. That potential chose which silanols to condense, and annealed the top, and r²SCAN+rVV10 then chose among several forms. Its cell has 60 O, 29 Si and 12 H, and one adsorbate on one side, which is 0.69 per nm².", "search": "The learned potential PET-MAD with D3 and another learned potential proposed poses from 208 starts and 48 further moves. DFT took a few steps in 10 trials, and went on to relax 4. The search was for the whole molecule, and didn't look for its reactions, whose products may lie much lower. Starts were put in contact, so a barrier may lie between the gas and a structure here.", "known_errors": "Against 14 measured energies of small molecules on hydroxylated silica, r²SCAN+rVV10 failed our check. It missed them by 0.51 eV on average (95% of their mean), mostly binding too strongly, and changes between like cases by 0.30 eV (326%). The other methods' errors in the energies were 83% in rev-vdW-DF2, 78% in RPBE-D3, 101% in HSE06-D3 and 93% in ωB97M-V. All but one of those cases set a powder against the best site of a small patch of glass, which has deep hollows and strained Si. They leave out additions across a Si–O bond, by a rule made after the first results. On quartz, the one crystal, r²SCAN+rVV10's error was 5%. None of those adsorbates had Ru. In 76 adsorptions of molecules on silicon and, less often, its oxide and nitride, mostly weak ones, the mean differences from our values corrected to CCSD(T) were 8% (0.05 eV) for r²SCAN+rVV10, 10% for rev-vdW-DF2, 12% for ωB97M-V, 15% for RPBE-D3 and 17% for HSE06-D3. In 70 random cases, two searches that were at least as thorough as this one differed by over 0.05 eV in five (by up to 1.2 eV, or about 50%), and in a sixth only one of them found a minimum with the molecule whole. So a lower structure is missed in a few per cent or more. In 25 cases, 1.3 to 2 times the area moved the energy by 0.02 eV on average (1%), and 0.19 at most. In 27 cases on nine crystalline faces, a slab half as thick again moved it by 0.01 eV on average (1%) and 0.08 at most, but on rutile TiO₂(110) the thickness moved it by up to 0.3 eV (12%). ", "notes": ["This is one patch of 1.5 nm² of one glass, whose sites differ from each other and from other patches'. It has strained small rings, and hollows about 5 Å deep.", "The energies here count from a higher, metastable form."], "adsorption_energy_eV": {"r²SCAN+rVV10": -0.64, "rev-vdW-DF2": -0.5, "RPBE-D3": -0.63, "HSE06-D3": -0.7, "ωB97M-V": -0.62}, "agreement": "The 5 functionals agree on the sign. They span 0.20 eV, or 31% of r²SCAN+rVV10's value.", "log10_of_the_desorption_rate_per_s": {"about": "Only an estimate, which takes the binding energy for the barrier. Its prefactor of 1e16 per second is assumed, and could be off by two or three powers of ten. Each 0.1 eV of error in the energy is about another, and r²SCAN+rVV10 mostly binds too strongly, so the true rate is probably higher, and may lie outside the range. A reaction may come first.", "150 °C": {"r²SCAN+rVV10": 8, "range_over_the_functionals": [8, 10]}, "300 °C": {"r²SCAN+rVV10": 10, "range_over_the_functionals": [10, 12]}}, "in_r²SCAN+rVV10": {"geometry": {"about": "A bond here is a distance within 0.4 Å of the sum of two covalent radii, or 0.3 Å with H.", "binding": "No atom of it is within bonding distance of the surface, and it has no ordinary hydrogen bond.", "pair_that_comes_nearest_to_a_bond_ang": {"adsorbate Ru to surface O": 3.25}, "height_of_its_lowest_O_over_the_outermost_O_ang": -2.14, "its_most_changed_bonds_free_and_adsorbed_ang": {"Ru–O": [[1.682, 1.692], [1.682, 1.679], [1.682, 1.683], [1.682, 1.682]]}, "largest_move_in_the_slab_but_for_H_ang": {"O": 0.13}, "shortest_distance_to_its_periodic_images_ang": 9.55}, "parts_of_the_energy_eV": {"straining_the_slab": 0.02, "straining_the_adsorbate": 0.0, "joining_the_two_in_those_shapes": -0.66}, "rVV10's_term_within_the_whole_eV": -0.32, "bader_charges_e": {"net_on_the_adsorbate's_atoms": -0.02}, "dipole_of_the_free_adsorbate_debye": 0.0, "shift_of_the_vacuum_level_on_adsorption_eV": -0.03, "vibrations": {"about": "Harmonic and unscaled. The slab is fixed. Modes against the surface are rough, and those under 100 cm⁻¹ aren't listed.", "free_per_cm": [987, 986, 986, 966, 363, 363, 363, 336, 336], "adsorbed_per_cm": [986, 982, 970, 953, 365, 361, 355, 337, 336], "change_of_zero_point_energy_on_adsorption_eV": 0.02}, "other_relaxed_structures": [{"binding": "No atom of it is within bonding distance of the surface. It accepts 2 hydrogen bonds.", "energy_from_the_same_zero_eV": -0.63}], "structure": {"about": "In Å, from the slab's nearest atom, with z along the outward normal.", "cell_ang": [[12.048, 0.0, 0.0], [-0.184, 12.041, 0.0], [0.0, 0.0, 28.0]], "adsorbate": ["Ru 4.29 0.99 -0.44", "O 4.21 2.65 -0.21", "O 2.74 0.33 -0.27", "O 4.89 0.63 -1.97", "O 5.29 0.31 0.72"], "nearest_atoms_of_the_slab": ["H 0.00 0.00 0.00", "H 7.59 -1.14 0.08", "O 2.33 4.72 -1.16", "O 2.04 2.38 -2.33", "O 7.18 2.47 -0.64", "O 4.21 2.22 -4.46", "H 7.07 3.41 -0.87", "O 7.33 -2.08 0.17", "O 1.77 -0.23 -3.38", "O 8.04 1.23 -2.88", "O 4.65 5.85 -1.09", "O 6.48 3.18 -3.53", "O 8.48 0.21 -0.45", "Si 1.24 3.66 -1.67", "Si 3.44 5.47 -2.07", "O 4.04 4.44 -3.18", "Si 1.25 1.32 -3.29", "O -0.80 0.50 -0.18", "O 7.20 -2.06 -2.50", "O 0.24 2.95 -0.60", "Si 8.34 1.58 -1.31", "Si 5.03 3.59 -4.12", "Si -0.75 1.79 -1.17", "Si 7.73 2.27 -4.06"]}}, "orbital_levels_from_the_vacuum_eV": {"about": "A thin slab's edges differ from a thick crystal's, and may be those of either face. An empty level within 1.2 eV of the vacuum is left out.", "r²SCAN+rVV10": {"clean_slab_over_the_whole_zone": {"highest_filled": -8.15, "lowest_empty": -1.94}, "free_adsorbate": {"highest_filled": -9.23, "lowest_empty": -5.73}, "with_the_adsorbate_on_the_mesh": {"highest_filled": -8.13, "lowest_empty": -5.63, "shares_of_those_on_the_adsorbate": [0.01, 0.99]}}, "HSE06": {"clean_slab_over_the_whole_zone": {"highest_filled": -9.09, "lowest_empty": -1.75}, "free_adsorbate": {"highest_filled": -10.05, "lowest_empty": -5.56}, "with_the_adsorbate_on_the_mesh": {"highest_filled": -9.05, "lowest_empty": -5.43, "shares_of_those_on_the_adsorbate": [0.01, 0.99]}}}, "runs_below": "They are those on the slab with its adsorbate, and any that ran out of memory. The references' had like inputs, and are left out with their warnings. The first steps were stopped after six on purpose, which the DFT code can call a failure.", "run_times": ["relaxations with a learned potential, and not DFT (106 atoms): 26 s on one shared H100.", "search for poses with the learned potential PET-MAD-S 1.6.0 and D3 (106 atoms): 1,369 s on 16 vCPUs (AMD EPYC).", "r²SCAN+rVV10 first steps from several poses in the DFT code, 3 runs (106 atoms): 79 to 179 s each on 8 vCPUs (AMD EPYC).", "r²SCAN+rVV10 relaxation, 4 runs (106 atoms): 20 to 63 s each on 8 vCPUs (AMD EPYC).", "r²SCAN+rVV10 forces at displaced structures, for vibrations, in the DFT code (106 atoms): 515 s on 8 vCPUs (AMD EPYC).", "r²SCAN+rVV10 single point, 2 runs (106 atoms): 124 to 159 s each on 8 vCPUs (AMD EPYC).", "rev-vdW-DF2 and RPBE single points (106 atoms): 27 s on 8 vCPUs (AMD EPYC).", "HSE06 single point (106 atoms): 14 s on one H100.", "ωB97M-V single point (106 atoms): 26 s on one H200."]}